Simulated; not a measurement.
{"formula": "CoO", "space_group": "R-3m", "property": "an insulator's onset of absorption, refractive index and limiting solar efficiency", "method": {"name": "an absorption spectrum, starting from the crystal as relaxed in r²SCAN+U (U = 2.3 eV on Co)", "program": "dft", "settings": {"gap": "own", "wavelength": 589, "thickness": 500}, "run_in": "r²SCAN+U", "by_quantity": ["optical gap: r²SCAN+U with independent particles and r²SCAN+U's gap, where absorption reaches 1 per μm; by direct transitions alone, 0.47 eV above the indirect gap", "birefringence: r²SCAN+U with independent particles and r²SCAN+U's gap, at 589 nm; in size", "birefringence: r²SCAN+U with independent particles and r²SCAN+U's gap, at long wavelengths; in size", "electronic permittivity: r²SCAN+U with independent particles and r²SCAN+U's gap", "refractive index: r²SCAN+U with independent particles and r²SCAN+U's gap, at 589 nm", "refractive index: r²SCAN+U with independent particles and r²SCAN+U's gap, at long wavelengths"], "in_general": "Direct transitions are summed as independent particles, usually on r²SCAN's bands, and all are moved by one shift, to the chosen method's least direct gap. Excitons, local fields, phonons and spin–orbit coupling are left out. Abbe numbers are typically a quarter too high, and absorption near the edge is often only half the measured. The DFT code gives the shifted dielectric function and the gap's transitions, from few k-points, since it interpolates by k·p theory. Our own scripts work out the absorption, indices, Kane energy and a film's limiting efficiency under NREL's ASTM G173 spectrum."}, "notes": ["In a magnet one shift for all transitions is crude, and those within an ion's own shell, which colour many such crystals, are missing."], "structure": {"cell": {"a": 3.025, "c": 7.321}, "sites": [["Co", "3a", 0, 0, 0], ["O", "3b", 0, 0, 0.5]], "relaxed_in": "r²SCAN+U (U = 2.3 eV on Co)", "starting_structure": "a measured one from the Crystallography Open Database"}, "values": {"photon_energy_at_which_absorption_reaches_1_per_μm_in_eV": "3.14 (by direct transitions alone, 0.47 eV above the indirect gap)", "height_of_the_onset_of_absorption_above_the_band_gap_in_eV": 0.47, "Kane_energy_of_the_transition_across_the_least_direct_gap_in_eV": 0.81, "spread_of_the_onset_of_absorption_between_polarisations_in_eV": 0.62, "absorption_coefficient_at_589_nm_in_per_μm": 0, "limiting_solar_efficiency_of_a_film_500_nm_thick_in_%": 2.6, "refractive_index_at_589_nm": 2.38, "refractive_index_at_589_nm_if_that_lies_below_the_direct_gap": 2.38, "long-wave_refractive_index_by_independent_particles": 2.27, "electronic_permittivity_by_independent_particles": 5.14, "birefringence_at_589_nm": 0.039, "birefringence_at_589_nm_if_that_lies_below_the_direct_gap": 0.039, "long-wave_birefringence_by_independent_particles": 0.025, "Abbe_number": 14.5}, "notes_on_the_results": {"notes": ["Optical spectrum by independent particles, in the DFT code with r²SCAN+U, without excitons, local fields, phonons or spin–orbit coupling. The least direct gap is the same as in r²SCAN+U, 3.13 eV. The band gap in r²SCAN+U is 2.67 eV, and without phonons nothing is absorbed between the two.", "The transition across r²SCAN+U's least direct gap is weak: its Kane energy 2|p|²/m is 0.81 eV, as a mean over polarisations (1.2 across c and 0.00 along c). That is summed over the 2 transitions within about 0.03 eV of the lowest. The first one at that point whose mean Kane energy is 1 eV or more lies 1.55 eV higher.", "Averaged over polarisations, absorption reaches 1 per μm (10⁴ cm⁻¹) at 3.14 eV, which is 0.47 eV above the band gap of 2.67 eV, and 10 per μm at 3.95 eV. At 589 nm (2.10 eV) there is none.", "Some polarisation reaches 1 per μm at 3.13 eV, and at 3.75 eV all of them do, a spread of 0.62 eV. By axis, it is first reached at 3.13 eV across c and 3.75 eV along c.", "Up to 10 eV, the mean ε₂ has peaks of 1.1 at 3.5 eV, 10 at 5.5 eV and 3.5 at 9.7 eV.", "With the ions held, the mean permittivity is 5.14 in the static limit, for a long-wave index of 2.27 and a birefringence of 0.025. At 589 nm the mean refractive index is 2.38 (2.39 across c and 2.35 along c), with a birefringence of 0.039. The mean index rises by 0.0950 from 656 to 486 nm, for an Abbe number of 14.5.", "Sunlight (AM1.5G) offers 4.3 mA/cm² above the band gap of 2.67 eV, of which a film 500 nm thick on a mirror, with no reflection at its front, absorbs 1.2 by direct transitions. With only the radiative loss of a perfect absorber with that gap, the film's efficiency would be 2.6%."]}, "run_times": {"this_calculation": ["r²SCAN+U single point with independent-particle optics, 2 runs (4 atoms, 864 k-points, spin-polarised): 14 s (1 k-point for the optics, 17 empty bands) and 3.8 min (21 empty bands) on 4 vCPUs (Intel Xeon)."]}}